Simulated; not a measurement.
{"formula": "Zr6Zn23", "space_group": "Fm-3m", "property": "plasma frequency and Fermi velocity", "method": {"name": "r²SCAN", "program": "The DFT code and BoltzTraP2 26.3.1", "known_error": "In our tests on 28 metals, its plasma frequencies missed the measured ones by 13% in the median and were mostly too high, most of all in the magnets Fe and FeSn, at 1.7 and 2.6 times the measured."}, "notes": ["BoltzTraP2 interpolated the bands from 120 irreducible k-points. The sums over the Fermi surface are at 300 K, without spin–orbit coupling. The plasma frequency is Drude's, unscreened. All electrons are taken to have one mean free path λ, which isn't calculated. Correlations that make electrons heavier are left out."], "structure": {"cell": {"a": 12.167}, "sites": [["Zr", "24e", 0.3089, 0, 0], ["Zn", "4a", 0, 0, 0], ["Zn", "24d", 0, 0.25, 0.25], ["Zn", "32f", 0.1211, 0.1211, 0.1211], ["Zn", "32f", 0.3316, 0.3316, 0.3316]], "relaxed_in": "r²SCAN", "starting_structure": "a calculated one from the Alexandria database"}, "values": {"plasma_frequency_eV": 2.48, "rms_fermi_velocity_1e5_m_per_s": 2.87, "resistivity_times_mean_free_path_1e-16_ohm_m2": 26.4}, "ground_state": {"method": "r²SCAN", "program": "dft", "energy_above_hull_meV_per_atom": 15, "magnetic_order": "none"}, "notes_on_the_results": {"notes": ["On their own k-mesh, these sums have 0.44 states per eV and atom at the Fermi level."]}, "run_times": {"this_property": ["r²SCAN single point with band energies, 7 runs (29 atoms, 5×5×5 k-mesh): from 10 s (bands at 16 k-points) to 2.7 min (bands at 320 k-points) on 16 vCPUs (Intel Xeon), summing to 7.8 min.", "BoltzTraP2, band interpolation and Boltzmann transport, 4 runs (29 atoms, 8 bands): from 4 s (16 irreducible k-points) to 5 s (120 irreducible k-points) on 4 vCPUs (AMD EPYC), summing to 18 s.", "Together these used 2.1 vCPU-hours."]}}